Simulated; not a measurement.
{"formula": "Sr5(AsO4)3Cl", "space_group": "P6_3/m", "property": "orbital make-up of the electronic states", "method": {"name": "r²SCAN, with Löwdin's projections of the states", "program": "our DFT code", "known_error": "In our tests on 61 crystals, our DFT code and VASP agreed within 0.05 eV on a centre and 1 point on a share nine times in ten, but another choice of orbitals often changes a share by 10 to 60% of itself, and typically moves a centre by 0.1 eV, or by 0.3 for an early metal's d and 0.7 for a metal's p."}, "notes": ["Our DFT code projects the states on free atoms' orbitals, made orthogonal by Löwdin's method, and our own script averages over energy, so counts and shares are approximate.", "A shell's centre is the mean energy of the middle 80% of its filled states, over all its element's atoms, and its marks are the means around their 10% and 90% points. Its count includes its share of the bonds, so a formally empty shell has one too.", "What a shell has below the lowest energy that is counted, as in the 2s bands of N, O and F, is left out, so its count can be short.", "Energies are from the valence-band top, and states are counted down to −12 eV, or −17 for As 4s. A shell may have gaps between its marks, so its centre is a mean and needn't be a level. Weight in a distant band can pull a mark far out, and the centre too.", "The shares of the highest filled and the lowest empty state are means over any states that are degenerate with them. Those within 0.3 eV can differ, since a flatter band nearby can outweigh that state.", "The empty d shell of Sr is projected on for the shares, and not for the counts.", "The d shell of Sr is wide enough to take in part of the neighbours' states, so its weight in the filled states can be too high.", "The remaining notes are on the crystal's structure and ground state.", "The gap in r²SCAN is typically 20 to 30% too narrow, by our tests."], "caution": "Some of these results are doubtful; see the notes after them.", "structure": {"cell": {"a": 10.23, "c": 7.267}, "sites": [["Sr", "4f", "1/3", "2/3", 0.0023], ["Sr", "6h", 0.2519, 0.0001, 0.25], ["As", "6h", 0.4078, 0.3745, 0.25], ["O", "6h", 0.1554, 0.6658, 0.25], ["O", "6h", 0.5285, 0.1279, 0.25], ["O", "12i", 0.0948, 0.3552, 0.5638], ["Cl", "2b", 0, 0, 0]], "relaxed_in": "r²SCAN", "starting_structure": "a calculated one from the Materials Project"}, "values": {"filled_shells": {"As 4s": {"electrons_per_atom": 0.5, "centre_eV": -7.4, "lower_mark_eV": -8.1, "upper_mark_eV": -7.3}, "As 4p": {"electrons_per_atom": 1.2, "centre_eV": -3.98, "lower_mark_eV": -4.4, "upper_mark_eV": -3.0}, "O 2p": {"electrons_per_atom": 5.1, "centre_eV": -1.68, "lower_mark_eV": -4.6, "upper_mark_eV": -0.3}, "Cl 3p": {"electrons_per_atom": 5.8, "centre_eV": -1.59, "lower_mark_eV": -2.3, "upper_mark_eV": -0.5}}, "shares_within_0.3_eV_of_the_valence_band_top_percent": {"O 2p": 91, "Cl 3p": 5, "Sr 4d": 2, "the rest": 1}, "shares_within_0.3_eV_of_the_conduction_band_bottom_percent": {"O 2p": 15, "As 4s": 11, "Sr 4d": 1, "As 4p": 1, "the rest": 71}, "shares_of_the_highest_filled_state_percent": {"O 2p": 88, "Cl 3p": 10, "Sr 4d": 1, "the rest": 1}, "shares_of_the_lowest_empty_state_percent": {"O 2p": 12, "As 4s": 10, "As 4p": 1, "Sr 4d": 1, "the rest": 75}}, "ground_state": {"method": "r²SCAN", "program": "our DFT code", "energy_above_hull_meV_per_atom": 0, "magnetic_order": "none"}, "notes_on_the_results": {"notes": ["The rest of the states lies in shells that aren't named, such as most elements' outer s, or in no orbital, as between the atoms. At the conduction-band bottom it is so large that the named shells are a poor description. Most metals' empty p shells aren't projected on, so their neighbours' counts and shares take in part of that weight."]}, "run_times": {"this_property": ["Our DFT code, r²SCAN single point with density of states, 2 runs (42 atoms, 36 k-points, 392-point k-mesh for the density of states): 71 to 78 s each on 16 vCPUs (AMD EPYC).", "Of these, the runs added for the analysis of the shells (methods run: r²SCAN) used 21 vCPU-minutes.", "Of these, the runs added for the analysis of the band edges (methods run: r²SCAN) used 19 vCPU-minutes.", "A calculation may also rest on runs that weren't added for it."]}}